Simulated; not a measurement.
{"title": "Co-reactant's ligand exchange, on α-cristobalite SiO₂(101) with 4.9 single silanols per nm²: first GeMe₄ binds at O–H and loses Me as CH₄; and in this step H₂O replaces the grafted group's Me with OH, releasing CH₄", "sort": "co-reactant's ligand exchange", "process": "Steps of this sort occur in a co-reactant's half-cycle of atomic layer deposition. These molecules and this surface are one of many combinations that were calculated for comparison, and need not be a working process.", "equation": "O–GeMe₃* + H₂O → O–GeMe₂(OH)* + CH₄", "notation": "A star marks what is bound to the surface. The atoms before a grafted atom count the surface's hydrogens that its ligands have taken, and it may be bonded to more. Me is methyl.", "surface": "α-cristobalite SiO₂(101) with 4.9 single silanols per nm², carrying the product of O–H* + GeMe₄ → O–GeMe₃* + CH₄. Its Ge atom is bonded to one O of the face's own", "molecules": ["GeMe₄, tetramethylgermane", "H₂O, water", "CH₄, methane"], "series": [{"series": "on α-cristobalite SiO₂(101) with 4.9 single silanols per nm²: first MMe₄ binds at O–H and loses Me as CH₄; and in this step H₂O replaces the grafted group's Me with OH, releasing CH₄", "what_changes": "the central atom M", "here": "Ge"}, {"series": "on α-cristobalite SiO₂(101) with 4.9 single silanols per nm²: first GeL₄ binds at O–H and loses L as HL; and in this step H₂O replaces the grafted group's L with OH, releasing HL", "what_changes": "the ligand L", "here": "Me"}, {"series": "on α-cristobalite SiO₂(101) with 4.9 single silanols per nm²: first GeMe₄ binds at O–H and loses Me as CH₄; and in this step HY replaces the grafted group's Me with Y, releasing CH₄", "what_changes": "the molecule HY", "here": "H₂O"}, {"series": "on α-cristobalite SiO₂(101) with 4.9 single silanols per nm²: first GeMe₄ binds at O–H and loses Me as CH₄; and in this step H₂O replaces the grafted group's Me with OH, releasing CH₄, with or without a helper, whose own adsorption counts in energies from the gas", "what_changes": "the helping molecule", "here": "none"}], "method": {"slab": "The slab was cut from the bulk crystal, with two sheets of tetrahedra. Its lowest layers are held at the bulk's places, and their cut bonds are capped with H. Its top was annealed with the learned potential PET-MAD-S 1.6, and r²SCAN+rVV10 then chose among several forms. The cell has r²SCAN+rVV10's own lattice constants. For this record DFT relaxed all but the 40 held atoms of the slab's 124 (GeSi₃₂C₃H₂₄O₆₄), in a periodic cell of 12.86 by 12.86 Å at 99° (1.63 nm²) that is 27.5 Å high. Any DFT that went into making the slab beforehand, as for its lattice constants, was done in our DFT code, another plane-wave PAW code.", "dft": "Plane-wave PAW DFT in VASP 6.6.1, with a cutoff of 500 eV, the Γ point alone, Gaussian smearing of 0.01 eV and a dipole correction. Each gas is one molecule in a box, at the same cutoff. The PAW datasets are VASP's C_GW_new, Ge_d, H_GW, O_GW_new and Si, whose projectors are applied in real space on slabs. Structures were converged on r²SCAN+rVV10's own forces, to 0.03 eV/Å unless a doubt says otherwise, by our optimiser, in which a learned potential only chooses the next point. Each energy is then a single point from a fresh start, with its total moment held at a whole number. Where a closed shell on a slab had orbitals that polarise easily, or a narrow gap, a start with opposed moments was tried too, and a triplet if that won, if the gap was narrow or, in r²SCAN+rVV10, if one atom had filled and empty levels close together. A molecule with a small gap was tried at other total moments. Other methods began from r²SCAN+rVV10's moments, and on a slab kept an open shell's total. The lowest state is given, and that search can miss a lower one. The values in HSE06-D3(BJ), rev-vdW-DF2 and RPBE are such single points on r²SCAN+rVV10's structures, and not those methods' own minima or saddles. RPBE has no dispersion term, so can put a state that dispersion binds, as it does a large adsorbed molecule, far too high. Short launches in RPBE start each run, seed its spins, and print the charges of r²SCAN+rVV10's orbitals, which they then hold still. Their energies and forces, of which VASP can warn, aren't used.", "search": "Paths were searched with the potential PET-MAD (PET-MAD-S 1.6, learned from r²SCAN without spin), with D3(BJ) added. From 9 choices of reacting atoms it relaxed 224 poses with the bonds half made, tried to climb from 32 of them to saddles, and drove the bonds from 20 other starts, and found 52 paths, repeats included. The choices were of these sorts: at the grafted Ge, with the molecule's hydrogen going straight to the Me; at the grafted Ge, with the molecule's proton passed on by an OH bonded to one Si. A second learned potential made 171 further searches for saddles and relaxed 200 poses of the adsorbed gas. 4 of the lowest paths were then tried in DFT. The record gives one that runs downhill from the gas if there is one, and otherwise the lowest, preferring those without side reactions. Each saddle has a negative curvature in DFT, and was followed down on both sides. A lower path, or another reaction altogether, may exist. Any barrier between the gas and the path's start wasn't searched for in DFT.", "clusters": "A value “on a cluster” is the slab's in HSE06-D3(BJ), plus the named method's less HSE06-D3(BJ)'s on C3H12GeO2, which is cut from each structure around the reacting atoms, with H on its 1 cut bonds. A gas is its own cluster. Those runs are PySCF's, all-electron and scalar-relativistic (X2C), with density fitting and no counterpoise correction. The functionals are in x2c-TZVPPall with added diffuse functions, and the VV10 and rVV10 terms are evaluated on densities that were converged without them. CCSD(T) is on restricted Hartree–Fock orbitals in x2c-TZVPPall, with a frozen core, and without the empty natural orbitals that MP2 and HSE06 hardly fill. MP2 adds those orbitals and the step to x2c-QZVPPall with diffuse functions, without extrapolating. Whatever the cluster leaves out, such as most of a molecule's binding by dispersion, stays the hybrid's. As a test of the cut, the change from r²SCAN+rVV10 to HSE06-D3(BJ) in the barrier differs by 0.00 eV between cluster and slab, or 0% of that value. In six other cases, ωB97M-V's values on a cluster lay a mean 0.07 eV (6%) from its values on the whole slab in our DFT code, mostly binding more, and 0.19 eV (25%) for one adsorption.", "zero_point_terms": "They are harmonic, from the vibrations of 17 atoms at and around the reacting bonds, with all the others held. Each is for r²SCAN+rVV10's own states, and needn't suit a method whose value is between others. DFT's are from central differences of 0.03 Å, which soften the turning of an X–H, so that a free H₂'s or HF's reads up to about 200i cm⁻¹. "}, "known_errors": ["This sort of step missed our check against measurements. Against 4 measured apparent activation energies, of silanes with silica's OH and of water with Al–CH₃, with zero-point terms added, r²SCAN+rVV10 was off by 0.27 eV on average (31% of their mean size), and too low in 2. On the same structures the error was 0.26 eV (30%) in HSE06-D3(BJ), 0.28 eV (33%) in rev-vdW-DF2, 0.48 eV (56%) in RPBE. Of 5 differences over 0.3 eV between those cases, r²SCAN+rVV10 had the right sign in 3, and was off by 0.45 eV (55%) on average. One reference was measured in supercritical CO₂, and one is our slope through two measured rates. No barrier of a metal precursor, or on a nitride, was checked. As a rough test of energies, one molecule's ligand exchanges in r²SCAN+rVV10 released this share of a whole cycle's measured heat, which includes the film's condensation: 72% for Al₂O₃. These checks, and any counts of repeated searches, are from calculations in our DFT code, another code. On our DFT code's structures for 81 cases, VASP's barriers and energies differed from that code's by a mean 0.016 eV in r²SCAN+rVV10 (1.4% of their mean size), by 0.009 eV or less in HSE06-D3(BJ) and RPBE (under 1%), and by 0.031 eV in rev-vdW-DF2 (3%). In the 38 quickest of 64 cases that were repeated whole, r²SCAN+rVV10's values differed by a median 0.013 eV (1%). But three of those searches ended with another path or site, and had values up to fourfold, or 1.5 eV, apart.", "In 97 random steps of this kind, searched with one potential, a second search with twice the tries found a path more than 0.1 eV lower, or one with no barrier, in 16, where barriers averaged 0.9 eV. Three slower ones hadn't ended, and neither search can find a mechanism that wasn't among its routes.", "In our DFT code, a finer k-mesh moved barriers and reaction energies by under 0.01 eV on average (under 1%), and by 0.17 eV at most.", "Energies are electronic ones, extrapolated to no smearing, with no zero-point, thermal or entropy terms and no spin–orbit coupling. They hold for this slab and coverage, and the slab's size wasn't varied for this case."], "reacting_bonds": {"site_and_mechanism": "at the grafted Ge, with the molecule's hydrogen going straight to the Me", "bonds_to_form": ["H126–C121", "Ge112–O125"], "bonds_to_break": ["O125–H126", "Ge112–C121"]}, "outcome": "One saddle was found on the path.", "values": [{"quantity": "barrier", "definition": "The energy of the saddle less that of the path's start.", "eV": {"r²SCAN+rVV10": 2.1, "CCSD(T) on a cluster": 2.4, "HSE06-D3(BJ)": 2.22, "rev-vdW-DF2": 2.04, "RPBE": 2.01, "ωB97M-V on a cluster": 2.28}, "agreement": "The slab's 3 methods with dispersion span 0.18 eV, or 9% of r²SCAN+rVV10's value.", "zero_point_term_to_add_eV": {"r²SCAN+rVV10": -0.13}}, {"quantity": "saddle's energy from the gas", "definition": "The energy of the saddle less that of the reactants apart. It's negative where the saddle lies below the gas's level.", "eV": {"r²SCAN+rVV10": 1.36, "CCSD(T) on a cluster": 1.74, "HSE06-D3(BJ)": 1.55, "rev-vdW-DF2": 1.38, "RPBE": 1.76, "ωB97M-V on a cluster": 1.6}, "agreement": "The slab's 3 methods with dispersion agree on the sign, and span 0.19 eV, or 14% of r²SCAN+rVV10's value. RPBE, without dispersion, has the same sign as r²SCAN+rVV10.", "zero_point_term_to_add_eV": {"r²SCAN+rVV10": -0.02}}, {"quantity": "reverse barrier", "definition": "The energy of the saddle less that of the path's end.", "eV": {"r²SCAN+rVV10": 2.37, "CCSD(T) on a cluster": 2.69, "HSE06-D3(BJ)": 2.47, "rev-vdW-DF2": 2.3, "RPBE": 2.59, "ωB97M-V on a cluster": 2.57}, "agreement": "The slab's 3 methods with dispersion span 0.17 eV, or 7% of r²SCAN+rVV10's value.", "zero_point_term_to_add_eV": {"r²SCAN+rVV10": -0.07}}, {"quantity": "adsorption energy", "definition": "The energy of the path's start less that of the reactants apart. It's negative where the gas binds, before it reacts. Only places near the reacting sites were searched.", "eV": {"r²SCAN+rVV10": -0.74, "CCSD(T) on a cluster": -0.65, "HSE06-D3(BJ)": -0.67, "rev-vdW-DF2": -0.66, "RPBE": -0.25, "ωB97M-V on a cluster": -0.67}, "agreement": "The slab's 3 methods with dispersion agree on the sign, and span 0.08 eV, or 11% of r²SCAN+rVV10's value. RPBE, without dispersion, has the same sign as r²SCAN+rVV10.", "zero_point_term_to_add_eV": {"r²SCAN+rVV10": 0.11}}, {"quantity": "reaction energy", "definition": "The energy of the products apart less that of the reactants apart. It's negative where the step releases energy. The surface after was relaxed from this path's end, and may not be in its lowest form.", "eV": {"r²SCAN+rVV10": -0.93, "CCSD(T) on a cluster": -0.86, "HSE06-D3(BJ)": -0.83, "rev-vdW-DF2": -0.85, "RPBE": -0.87, "ωB97M-V on a cluster": -0.88}, "agreement": "The slab's 3 methods with dispersion agree on the sign, and span 0.10 eV, or 11% of r²SCAN+rVV10's value. RPBE, without dispersion, has the same sign as r²SCAN+rVV10.", "zero_point_term_to_add_eV": {"r²SCAN+rVV10": 0.03}}, {"quantity": "reaction energy before anything leaves", "definition": "The energy of the path's end less that of the reactants apart.", "eV": {"r²SCAN+rVV10": -1.01, "CCSD(T) on a cluster": -0.95, "HSE06-D3(BJ)": -0.92, "rev-vdW-DF2": -0.92, "RPBE": -0.83, "ωB97M-V on a cluster": -0.97}, "agreement": "The slab's 3 methods with dispersion agree on the sign, and span 0.09 eV, or 9% of r²SCAN+rVV10's value. RPBE, without dispersion, has the same sign as r²SCAN+rVV10.", "zero_point_term_to_add_eV": {"r²SCAN+rVV10": 0.06}}, {"quantity": "desorption energy of what leaves", "definition": "The energy of the products apart less that of the path's end. It includes the surface's relaxation afterwards, and no barrier to it was searched for.", "eV": {"r²SCAN+rVV10": 0.08, "CCSD(T) on a cluster": 0.09, "HSE06-D3(BJ)": 0.09, "rev-vdW-DF2": 0.07, "RPBE": -0.04, "ωB97M-V on a cluster": 0.08}, "agreement": "The slab's 3 methods with dispersion agree on the sign, and span 0.02 eV. RPBE, without dispersion, has the opposite sign to r²SCAN+rVV10.", "zero_point_term_to_add_eV": {"r²SCAN+rVV10": -0.02}}], "rate_constants": {"about": "log₁₀ of rates in s⁻¹ over one saddle at one site, by harmonic transition-state theory. Each takes its method's energies, and r²SCAN+rVV10's quantum vibrations of the atoms that the zero-point terms cover, with those under 50 cm⁻¹ raised to that. The spread is that of the methods with dispersion. It isn't the whole error, since tunnelling, other paths, anharmonic motion and the other atoms' entropy are left out. None is given where a barrier is too low for the theory, or from a molecule that the method binds by under 3kT. They haven't been checked against measurements, and aren't rates of growth or etching.", "tables": [{"of": "From the gas over the saddle. It's for a free site and an ideal gas at 1 Torr, and holds while adsorbed molecules mostly desorb again. None is given where they would mostly fill the site.", "rates": [{"celsius": 100, "log10_per_second": {"r²SCAN+rVV10": -16.1, "CCSD(T) on a cluster": -21.2, "HSE06-D3(BJ)": -18.6, "rev-vdW-DF2": -16.3, "RPBE": -21.5, "ωB97M-V on a cluster": -19.3}, "spread_in_decades": 5.1}, {"celsius": 200, "log10_per_second": {"r²SCAN+rVV10": -12.3, "CCSD(T) on a cluster": -16.4, "HSE06-D3(BJ)": -14.3, "rev-vdW-DF2": -12.5, "RPBE": -16.6, "ωB97M-V on a cluster": -14.9}, "spread_in_decades": 4.1}, {"celsius": 300, "log10_per_second": {"r²SCAN+rVV10": -9.8, "CCSD(T) on a cluster": -13.2, "HSE06-D3(BJ)": -11.5, "rev-vdW-DF2": -10.0, "RPBE": -13.4, "ωB97M-V on a cluster": -11.9}, "spread_in_decades": 3.4}, {"celsius": 400, "log10_per_second": {"r²SCAN+rVV10": -8.1, "CCSD(T) on a cluster": -10.9, "HSE06-D3(BJ)": -9.5, "rev-vdW-DF2": -8.2, "RPBE": -11.1, "ωB97M-V on a cluster": -9.9}, "spread_in_decades": 2.8}]}, {"of": "From the path's start over the saddle. The molecule can desorb instead, so this doesn't rank gases by how readily they react.", "rates": [{"celsius": 100, "log10_per_second": {"r²SCAN+rVV10": -14.4, "CCSD(T) on a cluster": -18.5, "HSE06-D3(BJ)": -16.1, "rev-vdW-DF2": -13.6, "RPBE": -13.2, "ωB97M-V on a cluster": -16.8}, "spread_in_decades": 4.9}, {"celsius": 200, "log10_per_second": {"r²SCAN+rVV10": -8.8, "CCSD(T) on a cluster": -12.0, "HSE06-D3(BJ)": -10.1, "rev-vdW-DF2": -8.2, "RPBE": -7.9, "ωB97M-V on a cluster": -10.7}, "spread_in_decades": 3.8}, {"celsius": 300, "log10_per_second": {"r²SCAN+rVV10": -5.1, "CCSD(T) on a cluster": -7.8, "HSE06-D3(BJ)": -6.2, "rev-vdW-DF2": -4.6, "RPBE": null, "ωB97M-V on a cluster": -6.7}, "spread_in_decades": 3.2}, {"celsius": 400, "log10_per_second": {"r²SCAN+rVV10": -2.6, "CCSD(T) on a cluster": -4.8, "HSE06-D3(BJ)": -3.5, "rev-vdW-DF2": -2.1, "RPBE": null, "ωB97M-V on a cluster": -3.9}, "spread_in_decades": 2.7}]}]}, "notes": ["A separate search over sites and conformers found no product of this equation alone that lies more than 0.05 eV below this path's.", "HSE06-D3(BJ)'s exact exchange is on VASP's coarser grid (PRECFOCK = Fast). "], "states": {"about": "All of these are r²SCAN+rVV10's, unless a key names another method. An atom's number is its place in the cell, and a bonded neighbour is any atom within about 1.3 times the sum of the covalent radii, which at a saddle can be a mere contact. Energies count from the surface before the step, with any arriving gas far away. An imaginary wavenumber is from DFT's curvature along a direction that the optimiser's model gave, so its size is roughly a lower limit. Stiff vibrations are the harmonic ones above 1300 cm⁻¹, of the atoms around the reacting bonds alone. A slab's gap and edges are those of the whole thin slab at its k-points, surface states and underside included, so they aren't the material's own. Where a molecule has no bound empty level, its LUMO is a state of its box. The dipole is the whole cell's, and is positive where its positive end is on top. Bader's charges are from VASP's smooth valence density, in basins that critic2 found, and in tests lay up to 0.23 e from those of our DFT code (about 6% of Si's, and 10% of H's). ", "in_order": [{"state": "the surface before the step", "is": "a minimum", "lengths_Å": {"Ge112–C121": 1.94}, "bonded_neighbours_Å": {"Ge112": "O98 1.83, C121 1.94, C113 1.94, C117 1.94", "C121": "H123 1.09, H122 1.09, H124 1.09, Ge112 1.94"}, "bader_charges_e": {"Ge112": 1.74, "C121": -0.42}, "gap_eV": {"r²SCAN+rVV10": 6.0, "HSE06-D3(BJ)": 6.81}, "band_edges_from_the_vacuum_eV": {"r²SCAN+rVV10": {"highest_filled": -7.25, "lowest_empty": -1.25}, "HSE06-D3(BJ)": {"highest_filled": -7.92, "lowest_empty": -1.11}}, "dipole_e_Å": 0.23}, {"state": "the arriving gas", "is": "a molecule of H₂O", "lengths_Å": {"O125–H126": 0.96}, "stiff_vibrations_per_cm": [1629, 3778, 3882], "bonded_neighbours_Å": {"O125": "H126 0.96, H127 0.96", "H126": "O125 0.96"}, "bader_charges_e": {"O125": -1.25, "H126": 0.62}, "homo_lumo_gap_eV": {"r²SCAN+rVV10": 7.19, "HSE06-D3(BJ)": 7.95}}, {"state": "the path's start", "is": "a minimum", "energy_eV": -0.74, "lengths_Å": {"H126–C121": 3.61, "Ge112–O125": 3.38, "O125–H126": 0.97, "Ge112–C121": 1.94}, "bonded_neighbours_Å": {"Ge112": "O98 1.85, C113 1.93, C121 1.94, C117 1.94", "C121": "H123 1.09, H122 1.09, H124 1.09, Ge112 1.94", "O125": "H126 0.97, H127 0.98", "H126": "O125 0.97"}, "bader_charges_e": {"Ge112": 1.73, "C121": -0.38, "O125": -1.33, "H126": 0.67, "sum over the atoms from the gas": 0.01}, "gap_eV": {"r²SCAN+rVV10": 6.03, "HSE06-D3(BJ)": 6.84}, "dipole_e_Å": 0.16}, {"state": "the saddle", "is": "a saddle", "energy_eV": 1.36, "lengths_Å": {"H126–C121": 1.51, "Ge112–O125": 2.0, "O125–H126": 1.13, "Ge112–C121": 2.34}, "angles_deg": {"O125–H126–C121": 157, "Ge112–C121–H126": 57, "H126–O125–Ge112": 73, "C121–Ge112–O125": 73}, "imaginary_wavenumber_per_cm": 1022, "bonded_neighbours_Å": {"Ge112": "O98 1.86, O125 2.00, C113 1.93, C117 1.94, C121 2.34", "C121": "H122 1.09, H124 1.09, H123 1.10, Ge112 2.34", "O125": "H127 0.99, H126 1.13, Ge112 2.00", "H126": "O125 1.13"}, "bader_charges_e": {"Ge112": 1.87, "C121": -0.38, "O125": -1.3, "H126": 0.54}, "gap_eV": {"r²SCAN+rVV10": 4.76, "HSE06-D3(BJ)": 5.46}, "dipole_e_Å": 0.23}, {"state": "the path's end", "is": "a minimum", "energy_eV": -1.01, "lengths_Å": {"H126–C121": 1.09, "Ge112–O125": 1.79, "O125–H126": 2.73, "Ge112–C121": 3.84}, "bonded_neighbours_Å": {"Ge112": "O98 1.78, O125 1.79, C113 1.92, C117 1.93", "C121": "H123 1.09, H124 1.09, H122 1.09, H126 1.09", "O125": "H127 0.97, Ge112 1.79", "H126": "C121 1.09"}, "bader_charges_e": {"Ge112": 1.98, "C121": 0.1, "O125": -1.3, "H126": 0.03}, "gap_eV": {"r²SCAN+rVV10": 6.21, "HSE06-D3(BJ)": 7.04}, "dipole_e_Å": 0.31}, {"state": "the surface after the step", "is": "a minimum", "lengths_Å": {"Ge112–O125": 1.79}, "bonded_neighbours_Å": {"Ge112": "O98 1.78, O125 1.79, C113 1.92, C117 1.93", "O125": "H127 0.97, Ge112 1.79"}, "bader_charges_e": {"Ge112": 1.98, "O125": -1.29}, "gap_eV": {"r²SCAN+rVV10": 6.23, "HSE06-D3(BJ)": 7.06}, "band_edges_from_the_vacuum_eV": {"r²SCAN+rVV10": {"highest_filled": -7.46, "lowest_empty": -1.23}, "HSE06-D3(BJ)": {"highest_filled": -8.18, "lowest_empty": -1.12}}, "dipole_e_Å": 0.29}, {"state": "the leaving gas", "is": "a molecule of CH₄", "lengths_Å": {"H126–C121": 1.09}, "bonded_neighbours_Å": {"C121": "H123 1.09, H122 1.09, H124 1.09, H126 1.09", "H126": "C121 1.09"}, "bader_charges_e": {"C121": 0.01, "H126": 0.02}, "homo_lumo_gap_eV": {"r²SCAN+rVV10": 9.68, "HSE06-D3(BJ)": 10.16}}]}, "structures": {"about": "Positions in Å of the reacting groups and the atoms that hold them, with the vacuum along +z. The slab is periodic in its plane, so two bonded atoms may be printed a cell apart. The minima and saddles are r²SCAN+rVV10's.", "the path's start": "O98 1.18 11.06 13.98; Ge112 0.52 10.32 15.54; C113 -0.56 11.76 16.24; C117 -0.49 8.72 15.14; C121 2.13 9.91 16.54; H122 1.87 9.44 17.49; H123 2.70 10.82 16.74; H124 2.74 9.21 15.97; O125 2.48 13.06 15.30; H126 3.43 12.99 15.19; H127 2.13 12.34 14.73", "the saddle": "O98 1.22 11.34 13.76; Ge112 1.25 11.17 15.61; C113 -0.51 11.88 15.99; C117 1.78 9.31 15.69; C121 2.06 11.54 17.77; H122 1.19 11.01 18.16; H123 2.12 12.47 18.35; H124 2.94 10.93 18.01; O125 2.57 12.68 15.51; H126 2.53 12.34 16.58; H127 3.38 12.35 15.06", "the path's end": "O98 1.05 11.31 13.75; Ge112 1.37 11.46 15.49; C113 -0.26 12.09 16.29; C117 2.19 9.82 16.07; C121 2.32 12.01 19.17; H122 1.39 11.45 19.07; H123 2.25 12.68 20.02; H124 3.15 11.32 19.33; O125 2.50 12.86 15.55; H126 2.50 12.59 18.26; H127 3.36 12.59 15.20"}, "run_times": ["search for the lowest product with the learned potential PET-MAD and D3(BJ), 2 runs (127 to 129 atoms): 440 to 648 s each on 16 vCPUs (AMD EPYC, Intel Xeon).", "first guesses at the step's saddles with the learned potential PET-MAD and D3(BJ), 2 runs (127 to 129 atoms): 342 to 543 s each on 16 vCPUs (Intel Xeon).", "relaxations with a learned potential, and not DFT, 3 runs (122 to 127 atoms): 20 to 46 s each on one shared H100.", "checks of the proposed structures with the learned potential PET-MAD and D3(BJ), 3 runs (127 to 129 atoms): 59 to 204 s each on 8 vCPUs (AMD EPYC, Intel Xeon).", "search for the step's paths with the learned potential PET-MAD and D3(BJ) (127 atoms): 3,096 s on 16 vCPUs (Intel Xeon).", "searches for saddles and their ends with a learned potential, and not DFT, 3 runs (127 atoms): 42 to 299 s each on one shared H100.", "single points of a molecule or a capped cluster in HSE06-D3(BJ), ωB97M-V, r²SCAN+rVV10, in a triple-zeta basis, in PySCF, 7 runs (3 to 18 atoms): 13 to 95 s each on 8 vCPUs (AMD EPYC).", "CCSD(T) of a molecule or a capped cluster in a triple-zeta basis, with MP2 in a quadruple-zeta one, in PySCF, 7 runs (3 to 18 atoms): 9 to 487 s each on 8 vCPUs (AMD EPYC)."]}